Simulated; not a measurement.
{"formula": "ZnTe", "space_group": "F-43m", "property": "pair of antisites", "of": {"defect": "Te and Zn on each other's sites", "charge": 0}, "method": {"name": "r²SCAN+rVV10 supercell, relaxed in a fixed cell", "program": "dft", "known_error": "It wasn't checked against measurement; in seven tests a larger cell changed it by up to 0.34 eV, and may change it by more where the two atoms aren't neighbours or leave their sites."}, "notes": ["Two nearby atoms of unlike elements, from among Te and Zn, were exchanged in a supercell of 64 atoms that repeats every 12.2 Å, and all atoms were relaxed in the fixed cell.", "Only the neutral defect was calculated, though in a crystal with a gap a charged one may cost less.", "The values leave out spin–orbit coupling.", "The remaining notes are on the crystal's structure and ground state.", "The gap in r²SCAN+rVV10 is typically 20 to 30% too narrow, by our tests.", "With spin–orbit coupling a gap in r²SCAN+rVV10 is usually too narrow, so it needn't be nearer the real one than the gap without."], "values": {"energy_to_exchange_two_nearby_atoms_eV": 5.56}, "structure": {"cell": {"a": 6.082}, "sites": [["Zn", "4a", 0, 0, 0], ["Te", "4c", 0.25, 0.25, 0.25]], "relaxed_in": "r²SCAN+rVV10", "starting_structure": "a calculated one from the Materials Project"}, "ground_state": {"method": "r²SCAN+rVV10", "program": "dft", "energy_above_hull_meV_per_atom": 0, "magnetic_order": "none"}, "notes_on_the_results": {"notes": ["The pair is Te–Zn (2.63 Å), whose exchange takes 5.56 eV.", "The mean distance to the atoms that were nearest to each site goes from 2.63 to 2.53 Å with Zn on Te's site (3 Zn and 1 Te, which end at 2.48 to 2.67 Å) and from 2.63 to 2.89 Å with Te on Zn's site (1 Zn and 3 Te, which end at 2.67 to 2.96 Å).", "It has a moment of 2.00 μB. The crystal's gap in r²SCAN+rVV10 is 1.84 eV, and the swap leaves 2.0 electrons in it, about 0.7 eV above the valence band, and 4.0 empty states in it, about 1.4 eV above the valence band (from 1.1 to 1.6 eV in this cell). Further empty levels lie down to about 0.1 eV under the conduction band, and further filled levels lie up to about 0.1 eV above the valence band.", "A learned potential (PET-OMat) gave DFT its first guess, and found no other low minimum by pushing the atoms around this pair, leaving aside any in which it goes back.", "The remaining notes are on the crystal's structure and ground state.", "The crystal's relaxation began in space group P3_1 with 6 atoms in the primitive cell, and ended within 0.03 Å of the higher symmetry of space group F-43m."]}, "run_times": {"this_property": ["The learned potential PET-OMat, relaxations of a supercell with an antisite pair (64 atoms, 1 defect position): 50 s on 16 vCPUs (AMD EPYC).", "r²SCAN+rVV10 relaxation in a fixed cell, 3 runs (64 atoms, 4 k-points): from 27 s (5 steps) to 55 s (4 steps) on 16 vCPUs, summing to 2.3 min.", "r²SCAN+rVV10 single point, 5 runs (64 atoms, spin-polarised): from 29 s (4 k-points) to 2.1 min (3×3×3 k-mesh) on 16 vCPUs (AMD EPYC), summing to 5.3 min.", "r²SCAN+rVV10 single point, 2 runs (2 atoms): 5 s (864 k-points) and 6 s (128 k-points) on 4 vCPUs (AMD EPYC).", "Together these used 2.2 vCPU-hours.", "Its runs, timed or not, include those on the perfect crystal."]}}